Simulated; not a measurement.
{"formula": "Rb6MnCl8", "space_group": "Fm-3m", "property": "magnetic ground state among collinear orders", "method": {"name": "r²SCAN+U+rVV10 (U = 1.7 eV on Mn)", "program": "dft", "known_error": "On oxides and halides with a U in our tests, it told rightly whether a magnet has a net moment or is an antiferromagnet in 158 of 184, missed measured ordered moments by 0.3 μB on average, and gave an order to 10 of 11 that really have none. Its competing phases and elements may have used any of our builds. Put on one zero, their energies agreed within 0.13 meV per atom in nine of ten, but about one magnetic run in fifty ended in another state."}, "notes": ["The moments are spins alone, and a site's is that within a sphere whose radius is about 0.4 of its atom's shortest bond.", "In our tests on five chlorides and bromides, the gap in r²SCAN with a U was up to 1.5 eV too narrow."], "caution": "Some of these results are doubtful; see the notes after them.", "structure": {"cell": {"a": 12.853}, "sites": [["Rb", "24d", 0, 0.25, 0.25], ["Mn", "4a", 0, 0, 0], ["Cl", "8c", 0.25, 0.25, 0.25], ["Cl", "24e", 0.2021, 0, 0]], "relaxed_in": "r²SCAN+U+rVV10 (U = 1.7 eV on Mn)", "starting_structure": "a guess, made by putting other elements into another crystal's structure, and relaxing or resizing it with learned potentials"}, "values": {"magnetic_order": "ferromagnetic", "kind_of_order_is_decided_in_this_method": false, "net_moment_μB_per_formula_unit": 5.0, "magnetisation_T": 0.11, "site_moments_μB": {"Mn": 4.55}}, "ground_state": {"method": "r²SCAN+U+rVV10", "program": "dft", "energy_above_hull_meV_per_atom": 36}, "notes_on_the_results": {"notes": ["The magnetic order is undecided, since the lowest states are too close to rank with confidence. One of them has opposed spins and no net moment, and the values are for another. The spins lie 9.1 Å or more apart and hardly couple, so they would be paramagnetic at all but the lowest temperatures.", "This is the lowest state found from three collinear starts. With the full k-points, and relaxed only where that promised a gain, the best other state, in which the share of Mn–Mn pairs that are opposed is 2/3 at 9.09 Å, lies within 0.1 meV per Mn of it. The gap depends on the order: in r²SCAN+U+rVV10 and on the same k-points, another state, with opposed spins and no net moment, has a gap that is 0.10 eV wider."]}}